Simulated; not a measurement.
{"formula": "YCuS2", "space_group": "Pnma", "property": "Raman spectrum", "method": {"name": "harmonic modes at Γ, from force constants, Born charges and Raman tensors by perturbation theory in r²SCAN, with Placzek's formula for a powder's areas at 532 nm and 300 K, off resonance", "program": "The DFT code, with our own scripts for the modes, their symmetries and their areas", "known_error": "In our tests on 40 insulators, half of 110 measured Raman lines were met within 1.4%, and nine in ten within 7%; the line of largest area was the one that is measured strongest in 8 of 10 crystals (whose spectra we took from memory), and no efficiency was set against a measured one."}, "notes": ["Strongest means of largest area. Widths aren't calculated, and a narrow line may stand taller.", "Only a few kinds of bond are examined in naming a mode's motion, so it may also stretch others.", "The remaining notes are on the crystal's structure and ground state.", "r²SCAN puts Cu's and Ag's filled d levels too high, so such a compound's gap is typically 0.6 to 1.1 eV too narrow, and can close."], "caution": "Some of these results are doubtful; see the notes after them.", "values": {"lines_allowed_by_symmetry": 24, "strongest_line_cm-1": 316, "strongest_line_percent_of_area": 20, "strongest_line_efficiency_1e-9_per_cm_per_sr": 1000, "total_efficiency_1e-9_per_cm_per_sr": 4900, "lines": [{"frequency_cm-1": 62, "symmetry": "Ag", "area_percent_of_strongest": 4, "kinetic_energy_and_motion": "Y 35%, Cu 35%, S 30%"}, {"frequency_cm-1": 76, "symmetry": "B3g", "area_percent_of_strongest": 62, "kinetic_energy_and_motion": "Cu 59%, Y 28%"}, {"frequency_cm-1": 77, "symmetry": "B1g", "area_percent_of_strongest": 26, "kinetic_energy_and_motion": "Cu 79%"}, {"frequency_cm-1": 78, "symmetry": "B2g", "area_percent_of_strongest": 16, "kinetic_energy_and_motion": "Cu 79%"}, {"frequency_cm-1": 84, "symmetry": "Ag", "area_percent_of_strongest": 74, "kinetic_energy_and_motion": "Cu 75%, Y 20%"}, {"frequency_cm-1": 85, "symmetry": "B3g", "area_percent_of_strongest": 70, "kinetic_energy_and_motion": "Y 50%, Cu 36%"}, {"frequency_cm-1": 90, "symmetry": "B1g", "area_percent_of_strongest": 11, "kinetic_energy_and_motion": "Y 68%, S 16%, Cu 15%"}, {"frequency_cm-1": 91, "symmetry": "B2g", "area_percent_of_strongest": "<1", "kinetic_energy_and_motion": "Cu 75%"}, {"frequency_cm-1": 97, "symmetry": "Ag", "area_percent_of_strongest": 17, "kinetic_energy_and_motion": "Cu 52%, Y 36%"}, {"frequency_cm-1": 132, "symmetry": "B2g", "area_percent_of_strongest": "<1", "kinetic_energy_and_motion": "Y 75%, S 17%"}, {"frequency_cm-1": 162, "symmetry": "B2g", "area_percent_of_strongest": 8, "kinetic_energy_and_motion": "Y 78%, Cu 17%"}, {"frequency_cm-1": 177, "symmetry": "Ag", "area_percent_of_strongest": 20, "kinetic_energy_and_motion": "Y 78%"}, {"frequency_cm-1": 216, "symmetry": "Ag", "area_percent_of_strongest": 25, "kinetic_energy_and_motion": "S 76%, Cu 16%; stretches Cu–S"}, {"frequency_cm-1": 228, "symmetry": "B2g", "area_percent_of_strongest": 4, "kinetic_energy_and_motion": "S 89%"}, {"frequency_cm-1": 232, "symmetry": "B1g", "area_percent_of_strongest": "<1", "kinetic_energy_and_motion": "S 94%; stretches Cu–S"}, {"frequency_cm-1": 233, "symmetry": "B3g", "area_percent_of_strongest": 3, "kinetic_energy_and_motion": "S 91%; stretches Cu–S"}, {"frequency_cm-1": 234, "symmetry": "Ag", "area_percent_of_strongest": 11, "kinetic_energy_and_motion": "S 83%"}, {"frequency_cm-1": 240, "symmetry": "B3g", "area_percent_of_strongest": 2, "kinetic_energy_and_motion": "S 82%, Y 17%"}, {"frequency_cm-1": 244, "symmetry": "B2g", "area_percent_of_strongest": "<1", "kinetic_energy_and_motion": "S 79%; stretches Cu–S"}, {"frequency_cm-1": 246, "symmetry": "B1g", "area_percent_of_strongest": "<1", "kinetic_energy_and_motion": "S 81%, Y 18%"}, {"frequency_cm-1": 316, "symmetry": "Ag", "area_percent_of_strongest": 100, "kinetic_energy_and_motion": "S 94%; stretches Cu–S"}, {"frequency_cm-1": 317, "symmetry": "B2g", "area_percent_of_strongest": 1, "kinetic_energy_and_motion": "S 95%; stretches Cu–S"}, {"frequency_cm-1": 325, "symmetry": "Ag", "area_percent_of_strongest": 27, "kinetic_energy_and_motion": "S 89%"}, {"frequency_cm-1": 373, "symmetry": "B2g", "area_percent_of_strongest": 9, "kinetic_energy_and_motion": "S 85%"}], "optical_modes_by_where_symmetry_allows_them": {"Raman": "8Ag + 4B1g + 8B2g + 4B3g", "infrared": "7B1u + 3B2u + 7B3u", "neither Raman nor infrared": "4Au"}, "mean_electronic_permittivity": 7.1}, "structure": {"cell": {"a": 13.454, "b": 3.946, "c": 6.245}, "sites": [["Y", "4c", 0.1345, 0.25, 0.0023], ["Cu", "4c", 0.4565, 0.25, 0.1218], ["S", "4c", 0.2979, 0.25, 0.2562], ["S", "4c", 0.4612, 0.25, 0.7461]], "relaxed_in": "r²SCAN", "starting_structure": "a measured one from the Crystallography Open Database"}, "ground_state": {"method": "r²SCAN", "program": "dft", "energy_above_hull_meV_per_atom": 0, "magnetic_order": "none"}, "notes_on_the_results": {"notes": ["The line at 84 cm⁻¹ is 74% as strong as the strongest, so the calculation's error could make them change places.", "In the vibration at 316 cm⁻¹, with the largest move of an atom taken as 0.1 Å, the first-order changes of length include −0.01 to +0.11 Å for Cu–S (2.29 to 2.41 Å long, and changing most at 2.35) and −0.07 to +0.03 Å for Y–S (2.66 to 2.81 Å long, and changing most at 2.81).", "For the three strongest lines, the sites with at least 15% of the kinetic energy are: S2 (88%) in the Ag line at 316 cm⁻¹; Cu (75%) and Y (20%) in the Ag line at 84 cm⁻¹; Y (50%) and Cu (36%) in the B3g line at 85 cm⁻¹. An element's sites are numbered in the structure's order.", "With a least direct gap of only 1.99 eV in r²SCAN, the Raman strengths are rough, and in our test a gap of 1.2 eV gave ZnO the wrong strongest line. They grow fast as a gap narrows, so any error in the gap shows in them, and a laser of 2.33 eV that is near the real gap, or above it, gives other strengths, by resonance.", "A separate calculation of its harmonic spectrum, by frozen waves, found no imaginary mode at its own wavevectors."]}, "run_times": {"this_property": ["r²SCAN DFPT Γ-point phonons, permittivity and Born charges with their ground state (16 atoms, 48 k-points, further k-points of its own for the field's response): 88 s on 16 vCPUs (AMD EPYC).", "r²SCAN DFPT Raman tensors and χ⁽²⁾ with their ground state (16 atoms, 48 k-points, 210-point k-mesh for the density and further k-points of its own for the field's response): 4.7 min on 16 vCPUs (AMD EPYC).", "Together these used 98 vCPU-minutes."]}}